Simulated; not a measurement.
{"material": "amorphous Si₄₀B₃₄Al₂₆ oxide", "family": "silicate glasses and oxynitrides", "design": {"base": "Si", "second": "B", "second_percent": 34, "third": "Al", "third_percent": 26, "fourth": null, "fourth_percent": 0, "nitrogen": 0}, "nominal_atomic_percent": {"Al": 9.63, "B": 12.59, "O": 62.96, "Si": 14.81}, "method": "One cell of this glass, which learned potentials quenched from the melt and DFT then relaxed. One cell's values scatter about the glass's. Springs kept the hot anions from pairing. So fast a quench leaves more disorder than a real glass has, and the composition may really crystallise or unmix. VASP then calculated the cells in r²SCAN+rVV10 at one k-point, without spin. A cell counts as relaxed if no force is over 0.15 eV/Å. A learned potential proposes how the ions follow a strain or a field, and directions in which it slides are pinned. That can leave one cell's modulus a fifth too high. The moduli are Voigt's averages, an upper bound. Neighbours are counted within 1.32 times the cation's usual distance to its three nearest anions, and their means are over the cations. The mean bond length averages each kind of bond's median. The formation energy is from the elements' crystals and molecules, whose runs had their own cutoff and k-meshes, with no correction. The electrons' responses are plain r²SCAN's. The spectrum is of independent electrons on a finer mesh, with the empty bands raised by HSE06's shift. Tauc's line is fitted where α is 30,000 to 200,000 per cm, and no gap is given where it ends well below the cells' lowest transitions. The index is at 633 nm, from ε∞ in a finite field, with that spectrum's dispersion.", "check_against_measurements": {"summary": "Against measurements on dense films and bulk glasses of oxides and oxynitrides, this method's mean error, and its root-mean-square error in a change, were: density 1% low and 5% (45 cases); Young's modulus 18% low and 21% (29 cases); index 1% high and 3% (34 cases); dielectric constant κ 3% low and 37% (76 cases); Tauc gap 13% low and 23% (31 cases, and 1 with no value). Over amorphous materials of all sorts, they were 1% high and 2% for 50 bond lengths, and 1% high and 13% for 53 coordination numbers. No formation energy or thermal conductivity was compared.", "properties": {"density": {"bar": "met", "least_change_taken_as_resolved": "12%"}, "Young's modulus": {"bar": "missed, with an error in a change of 21% (23% among films), against a bar of 11% and 64% for predicting no change", "least_change_taken_as_resolved": "26%"}, "refractive index": {"bar": "missed, with an error in a change of 4.1% among films, against a bar of 3.5% and 19% for predicting no change", "least_change_taken_as_resolved": "7%"}, "dielectric constant κ": {"bar": "missed, with an error in a change of 37% (45% among films), against a bar of 15% and 90% for predicting no change", "least_change_taken_as_resolved": "57%"}, "Tauc gap": {"bar": "missed, with an error in a change of 23%, against a bar of 9% and 39% for predicting no change", "least_change_taken_as_resolved": "26%"}, "mean bond length": {"bar": "missed, with an error in a change of 2.7% among films, against a bar of 2% and 22% for predicting no change", "least_change_taken_as_resolved": "4%"}, "mean coordination number": {"bar": "missed, with an error in a change of 13% (15% among films), against a bar of 10% and 69% for predicting no change", "least_change_taken_as_resolved": "17%"}}}, "atoms_in_the_cell": {"Al": 9, "B": 13, "O": 61, "Si": 14}, "density_g_per_cm3": 2.272, "youngs_modulus_gpa": 57.898, "mean_coordination": 3.667, "mean_bond_length_angstrom": 1.586, "formation_energy_ev_per_atom": -2.831, "bulk_modulus_gpa": 40.742, "shear_modulus_gpa": 22.918, "failures": [], "structure_from_the_learned_potential": {"cubic_cell_side_angstrom": 10.871, "positions_angstrom": {"Al": [[8.789, 1.48, 2.443], [9.942, 1.961, 7.307], [1.363, 6.356, 1.949], [0.042, 7.29, 8.688], [10.834, 8.404, 0.256], [9.026, 3.005, 4.506], [5.168, 2.259, 9.403], [7.06, 3.323, 7.296], [6.33, 1.677, 4.62]], "B": [[1.204, 10.37, 4.328], [6.822, 8.536, 10.678], [5.777, 6.759, 2.544], [9.917, 9.158, 4.667], [0.707, 1.952, 5.018], [7.681, 5.136, 5.934], [0.624, 2.894, 10.581], [6.717, 4.861, 9.413], [4.66, 10.762, 5.651], [4.647, 1.931, 6.907], [7.664, 0.161, 0.323], [4.051, 2.33, 1.357], [4.173, 8.446, 1.43]], "O": [[0.33, 7.7, 1.724], [7.505, 7.449, 0.293], [3.976, 0.921, 6.291], [7.158, 9.771, 0.223], [1.646, 2.881, 4.66], [5.747, 3.028, 3.74], [8.244, 0.8, 10.116], [4.206, 2.565, 7.991], [10.408, 10.059, 0.14], [10.38, 0.886, 2.165], [10.49, 3.524, 0.418], [8.997, 5.485, 1.252], [6.496, 3.518, 9.059], [8.072, 6.078, 5.057], [4.204, 7.112, 5.202], [3.279, 8.433, 0.417], [5.904, 2.336, 6.319], [3.615, 4.552, 4.553], [5.441, 7.446, 7.459], [9.385, 9.897, 5.671], [0.354, 9.306, 4.245], [10.397, 3.436, 7.989], [0.774, 0.636, 4.962], [5.573, 0.143, 4.697], [5.671, 5.703, 9.506], [4.423, 9.508, 6.132], [2.467, 10.364, 3.83], [0.803, 1.561, 10.757], [8.179, 1.899, 7.661], [10.461, 0.367, 7.642], [1.977, 3.817, 7.057], [10.356, 2.446, 5.526], [8.129, 3.815, 5.708], [1.78, 10.578, 1.365], [3.519, 7.027, 9.125], [1.215, 8.067, 9.807], [4.519, 2.197, 0.11], [4.243, 9.582, 2.176], [9.806, 7.167, 10.139], [3.938, 3.6, 1.942], [10.249, 8.498, 7.683], [6.94, 7.312, 2.968], [2.138, 6.037, 0.396], [1.41, 3.577, 9.686], [8.059, 1.581, 4.114], [5.774, 8.362, 9.827], [6.921, 5.111, 7.034], [9.274, 3.308, 2.775], [4.993, 7.37, 1.628], [5.423, 5.528, 3.043], [2.674, 6.718, 3.061], [0.658, 5.784, 8.221], [9.106, 8.241, 4.052], [8.106, 10.13, 7.935], [7.559, 0.836, 1.486], [6.649, 8.271, 5.337], [3.685, 1.288, 2.18], [7.996, 5.226, 9.736], [1.774, 5.744, 5.367], [0.443, 4.965, 2.521], [6.029, 0.838, 8.804]], "Si": [[7.699, 7.516, 4.373], [5.12, 7.135, 8.99], [10.082, 4.367, 1.728], [8.569, 6.313, 10.801], [3.061, 6.272, 4.499], [0.902, 4.21, 8.275], [4.713, 4.104, 3.248], [5.2, 8.108, 6.03], [0.361, 0.346, 0.888], [3.054, 10.68, 2.341], [7.597, 0.625, 8.641], [2.16, 4.163, 5.512], [2.559, 7.291, 10.394], [9.612, 9.908, 7.284]]}}, "structure_relaxed_by_dft": {"cubic_cell_side_angstrom": 10.861, "positions_angstrom": {"Al": [[8.78, 1.474, 2.457], [9.935, 1.955, 7.306], [1.355, 6.352, 1.947], [0.038, 7.278, 8.686], [10.815, 8.397, 0.257], [9.019, 3.005, 4.511], [5.151, 2.261, 9.39], [7.046, 3.311, 7.28], [6.321, 1.673, 4.603]], "B": [[1.232, 10.356, 4.341], [6.81, 8.525, 10.676], [5.785, 6.756, 2.531], [9.93, 9.143, 4.663], [0.712, 1.946, 5.013], [7.665, 5.141, 5.935], [0.64, 2.887, 10.578], [6.708, 4.853, 9.395], [4.629, 10.758, 5.622], [4.628, 1.932, 6.889], [7.655, 0.163, 0.324], [4.046, 2.338, 1.357], [4.174, 8.433, 1.424]], "O": [[0.315, 7.684, 1.72], [7.496, 7.436, 0.298], [3.944, 0.93, 6.27], [7.152, 9.762, 0.222], [1.643, 2.884, 4.648], [5.748, 3.027, 3.722], [8.236, 0.798, 10.098], [4.196, 2.576, 7.974], [10.394, 10.051, 0.151], [10.372, 0.893, 2.178], [10.5, 3.529, 0.422], [8.98, 5.467, 1.255], [6.491, 3.508, 9.043], [8.06, 6.082, 5.057], [4.204, 7.104, 5.193], [3.263, 8.416, 0.424], [5.895, 2.324, 6.298], [3.618, 4.553, 4.55], [5.438, 7.442, 7.448], [9.395, 9.89, 5.665], [0.387, 9.285, 4.252], [10.407, 3.421, 7.996], [0.783, 0.632, 4.965], [5.532, 0.154, 4.655], [5.656, 5.691, 9.483], [4.409, 9.504, 6.123], [2.501, 10.363, 3.852], [0.812, 1.554, 10.76], [8.172, 1.896, 7.647], [10.442, 0.362, 7.656], [1.989, 3.818, 7.044], [10.349, 2.439, 5.528], [8.125, 3.819, 5.712], [1.774, 10.563, 1.401], [3.506, 7.018, 9.111], [1.204, 8.064, 9.801], [4.517, 2.219, 0.109], [4.246, 9.566, 2.175], [9.797, 7.155, 10.133], [3.914, 3.608, 1.95], [10.221, 8.477, 7.682], [6.946, 7.31, 2.957], [2.115, 6.026, 0.389], [1.433, 3.567, 9.682], [8.052, 1.58, 4.12], [5.755, 8.348, 9.83], [6.898, 5.108, 7.034], [9.267, 3.302, 2.779], [5.003, 7.362, 1.607], [5.421, 5.53, 3.041], [2.679, 6.717, 3.042], [0.675, 5.776, 8.231], [9.112, 8.232, 4.052], [8.084, 10.118, 7.915], [7.555, 0.847, 1.484], [6.641, 8.272, 5.323], [3.694, 1.288, 2.176], [7.986, 5.226, 9.723], [1.763, 5.743, 5.342], [0.447, 4.96, 2.532], [6.014, 0.844, 8.784]], "Si": [[7.698, 7.516, 4.365], [5.108, 7.128, 8.976], [10.076, 4.359, 1.735], [8.561, 6.304, 10.796], [3.057, 6.278, 4.484], [0.923, 4.2, 8.274], [4.712, 4.108, 3.244], [5.194, 8.108, 6.021], [0.364, 0.344, 0.904], [3.068, 10.672, 2.353], [7.583, 0.626, 8.623], [2.162, 4.164, 5.497], [2.548, 7.283, 10.38], [9.596, 9.893, 7.281]]}}, "run_times": ["melt and quench on the learned potential PET-MAD-S 1.6 (with VASP's single points, to correct its pressure), 5 runs (97 to 100 atoms): 6,569 to 6,864 s each on 4 vCPUs (AMD EPYC).", "r²SCAN+rVV10 relaxation in VASP, 6 runs (97 to 100 atoms): 281 to 772 s each on 16 vCPUs (AMD EPYC, Intel Xeon).", "r²SCAN response to a field in VASP, 4 runs (97 to 100 atoms): 656 to 1,425 s each on 16 vCPUs (AMD EPYC, Intel Xeon).", "r²SCAN response to a field in VASP (again, by damped steps, as the Born charges had missed their sum rule), 2 runs (100 atoms): 1,183 to 1,751 s each on 16 vCPUs (AMD EPYC, Intel Xeon).", "r²SCAN+rVV10 force constants in VASP, 4 runs (97 to 100 atoms): 371 to 687 s each on 16 vCPUs (AMD EPYC, Intel Xeon).", "r²SCAN+rVV10 elastic constants in VASP, 6 runs (97 to 100 atoms): 730 to 1,445 s each on 16 vCPUs (AMD EPYC, Intel Xeon).", "HSE06 levels in VASP, 4 runs (97 to 100 atoms): 121 to 196 s each on 16 vCPUs (AMD EPYC, Intel Xeon).", "r²SCAN optical spectrum in VASP, 4 runs (97 to 100 atoms): 513 to 1,190 s each on 16 vCPUs (AMD EPYC).", "melt and quench on the learned potential PET-MAD-S 1.6 (97 atoms): 5,557 s on 4 vCPUs (AMD EPYC)."]}